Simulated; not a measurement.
{"material": "amorphous Si₀.₈La₀.₂O₁.₉ on Ge", "family": "amorphous insulators on silicon, germanium and other cubic channels", "design": {"channel": "Ge", "host": "Si", "guest": "La", "share": 0.2, "nitrogen": 0}, "what": "one periodic stack of amorphous Si₀.₈La₀.₂O₁.₉ and Ge(001), with two interfaces", "formula": "La10Ge88O111Si40", "method": "A stack is periodic, with two abrupt interfaces on Ge(001), and has no native oxide, interlayer, hydrogen or fixed charge. The insulator has just enough extra anions to take the electrons of the faces' cut bonds. The insulator was melted and quenched between the faces by the learned potential PET-MAD, with every mass set to 25 u, under restraints that keep the channel whole, its back bonds free of anions, the anions apart and the film unpolarised. Then r²SCAN relaxed it for up to about eight steps at one k-point, with the channel's inner planes held, and lined up the two sides by the potentials at their atoms. The insulator's edges are medians over 6 cells of the glass alone, which PET-MAD quenched and r²SCAN relaxed. They are from PBE0 with 1/ε∞ of exact exchange, in one snapshot of PET-MAD's zero-point and 300 K vibrations. The channel's edges are HSE06's at r²SCAN's lattice, with the valence edge raised as spin–orbit coupling raises r²SCAN's. The code is our DFT code, but for the channel's lattice and spin–orbit shift and the glass's ε∞, which are VASP's.", "check_against_measurements": {"summary": "This method failed its check, against internal photoemission from one group on 12 channels and photoemission from seven groups on silicon. Between channels, a change in the insulator's conduction edge over the channel's valence edge was 0.68 eV off (root mean square), where 0.5 was allowed and predicting no change gives 0.70. A change of insulator was 0.69 eV off for electrons, against 0.64, and 0.87 for holes, against 0.92. Without silica, both were about twice as far off as predicting no change. Against internal photoemission, the conduction edges of insulators other than silica lay 0.5 eV too low on silicon, on average, and 0.5 eV too high on germanium. Barriers for holes were 0.7 eV too high on average, and Al₂O₃'s and HfO₂'s on silicon 0.9 to 2.3 eV too high. Nine of the alloy channels weren't compared, SiGe among them. The channel's gap, which the barrier for electrons subtracts, is unchecked, as are the density, the permittivity and the bonds.", "properties": {}}, "caveats": ["The potential feels no long-range field, and it sets where the ions near the interface end up, and so the interface's dipole. Melting eight pairs again in r²SCAN moved their mean barriers by up to 0.7 eV, and the standard errors leave that out.", "A stack has a gap if r²SCAN gives it over 0.3 eV at its one k-point. The others are averaged in, and the mean is unsound if they are the majority.", "By our own rule, a cell is partly crystallised if its cations' strongest Bragg peak is over half a perfect crystal's. Glassy ones have 0.15 to 0.4 of it, and some lie between.", "The hybrid's gaps of these glasses can miss those of real films by about 2 eV either way. Silica's is 9.9 eV against a measured 8.9 (Afanas'ev and Stesmans, 2000)."], "this_stack": {"electron_barrier_ev": 3.921, "hole_barrier_ev": 3.63, "r2scan_gap_at_one_k_point_ev": 0.525}, "mean_of_all_stacks": {"electron_barrier_ev": 4.146, "hole_barrier_ev": 3.404, "percent_with_a_gap": 70.0}, "partly_crystallised": false, "strongest_bragg_peak_of_the_cations": 0.154, "mean_atom_of_the_channel_faces": {"bonds_to_insulator_anions": 2.0, "bonds_to_insulator_cations": 0.0, "bonds_along_the_face": 0.0, "share_with_under_four_bonds": 0.062}, "largest_force_left_ev_angstrom": 0.118, "quench_ps": 13.8, "structure_from_learned_potential": {"lattice_angstrom": [[11.361, 0.0, 0.0], [0.0, 11.361, 0.0], [0.0, 0.0, 33.774]], "sites_fractional": [["Ge", 0.0041, 0.9962, 0.4277], ["Ge", 0.2866, 0.2767, 0.4193], ["Ge", 0.007, 0.4644, 0.4171], ["Ge", 0.262, 0.7491, 0.4224], ["Ge", 0.5758, 0.0511, 0.4216], ["Ge", 0.7755, 0.2779, 0.4212], ["Ge", 0.5129, 0.48, 0.4216], ["Ge", 0.737, 0.7022, 0.4212], ["Ge", 0.1382, 0.3592, 0.3739], ["Ge", 0.3924, 0.1147, 0.3833], ["Ge", 0.1214, 0.8681, 0.382], ["Ge", 0.3888, 0.6192, 0.3811], ["Ge", 0.6307, 0.3676, 0.3752], ["Ge", 0.8782, 0.1196, 0.3828], ["Ge", 0.632, 0.8699, 0.3829], ["Ge", 0.8889, 0.6153, 0.3791], ["Ge", 0.9972, 0.2436, 0.3368], ["Ge", 0.2506, 0.9998, 0.3404], ["Ge", 0.0012, 0.7492, 0.3373], ["Ge", 0.2546, 0.5038, 0.3373], ["Ge", 0.498, 0.2444, 0.3364], ["Ge", 0.7529, 0.9966, 0.3388], ["Ge", 0.5031, 0.7523, 0.3381], ["Ge", 0.7537, 0.5005, 0.3365], ["Ge", 0.125, 0.125, 0.2943], ["Ge", 0.375, 0.375, 0.2943], ["Ge", 0.125, 0.625, 0.2943], ["Ge", 0.375, 0.875, 0.2943], ["Ge", 0.625, 0.125, 0.2943], ["Ge", 0.875, 0.375, 0.2943], ["Ge", 0.625, 0.625, 0.2943], ["Ge", 0.875, 0.875, 0.2943], ["Ge", 0.0, 0.0, 0.2523], ["Ge", 0.25, 0.25, 0.2523], ["Ge", 0.0, 0.5, 0.2523], ["Ge", 0.25, 0.75, 0.2523], ["Ge", 0.5, 0.0, 0.2523], ["Ge", 0.75, 0.25, 0.2523], ["Ge", 0.5, 0.5, 0.2523], ["Ge", 0.75, 0.75, 0.2523], ["Ge", 0.125, 0.375, 0.2102], ["Ge", 0.375, 0.125, 0.2102], ["Ge", 0.125, 0.875, 0.2102], ["Ge", 0.375, 0.625, 0.2102], ["Ge", 0.625, 0.375, 0.2102], ["Ge", 0.875, 0.125, 0.2102], ["Ge", 0.625, 0.875, 0.2102], ["Ge", 0.875, 0.625, 0.2102], ["Ge", 0.0, 0.25, 0.1682], ["Ge", 0.25, 0.0, 0.1682], ["Ge", 0.0, 0.75, 0.1682], ["Ge", 0.25, 0.5, 0.1682], ["Ge", 0.5, 0.25, 0.1682], ["Ge", 0.75, 0.0, 0.1682], ["Ge", 0.5, 0.75, 0.1682], ["Ge", 0.75, 0.5, 0.1682], ["Ge", 0.125, 0.125, 0.1261], ["Ge", 0.375, 0.375, 0.1261], ["Ge", 0.125, 0.625, 0.1261], ["Ge", 0.375, 0.875, 0.1261], ["Ge", 0.625, 0.125, 0.1261], ["Ge", 0.875, 0.375, 0.1261], ["Ge", 0.625, 0.625, 0.1261], ["Ge", 0.875, 0.875, 0.1261], ["Ge", 0.0075, 0.9918, 0.0844], ["Ge", 0.2389, 0.2646, 0.0871], ["Ge", 0.9948, 0.5085, 0.0817], ["Ge", 0.2532, 0.7451, 0.0822], ["Ge", 0.4994, 0.0047, 0.0843], ["Ge", 0.7535, 0.2451, 0.0846], ["Ge", 0.5009, 0.5039, 0.0846], ["Ge", 0.7419, 0.7567, 0.084], ["Ge", 0.1337, 0.3927, 0.0408], ["Ge", 0.3664, 0.1401, 0.0514], ["Ge", 0.1145, 0.8549, 0.0398], ["Ge", 0.3957, 0.6366, 0.0392], ["Ge", 0.6183, 0.3691, 0.0462], ["Ge", 0.8954, 0.1297, 0.0447], ["Ge", 0.6267, 0.8884, 0.0402], ["Ge", 0.8469, 0.6198, 0.0407], ["Ge", 0.002, 0.271, 0.001], ["Ge", 0.2488, 0.0046, 0.0159], ["Ge", 0.9434, 0.7615, 0.9974], ["Ge", 0.2815, 0.5, 0.9993], ["Ge", 0.4639, 0.2758, 0.0067], ["Ge", 0.7792, 0.0021, 0.0031], ["Ge", 0.5473, 0.7388, 0.9944], ["Ge", 0.7578, 0.4493, 0.9986], ["Si", 0.3437, 0.7438, 0.8512], ["Si", 0.5061, 0.8732, 0.6312], ["Si", 0.4079, 0.5191, 0.6935], ["Si", 0.0047, 0.2748, 0.5491], ["La", 0.8784, 0.1053, 0.8946], ["O", 0.1089, 0.2853, 0.5812], ["O", 0.0024, 0.9339, 0.6553], ["O", 0.7534, 0.9583, 0.7845], ["O", 0.4595, 0.1853, 0.8782], ["Si", 0.6723, 0.1066, 0.7167], ["O", 0.3237, 0.4329, 0.7195], ["O", 0.9208, 0.2853, 0.877], ["O", 0.6886, 0.0016, 0.5322], ["O", 0.2604, 0.899, 0.5643], ["La", 0.6572, 0.734, 0.8984], ["O", 0.2469, 0.6527, 0.8333], ["O", 0.4663, 0.5945, 0.533], ["O", 0.7363, 0.9813, 0.7084], ["Si", 0.2626, 0.5976, 0.7894], ["Si", 0.9703, 0.646, 0.9108], ["O", 0.0682, 0.033, 0.9119], ["O", 0.3628, 0.4103, 0.4202], ["Si", 0.3961, 0.3601, 0.6232], ["O", 0.6408, 0.1075, 0.5982], ["O", 0.7476, 0.1085, 0.9636], ["Si", 0.3469, 0.5471, 0.5536], ["O", 0.2546, 0.1768, 0.9203], ["Si", 0.6526, 0.3835, 0.4932], ["O", 0.6995, 0.7636, 0.7379], ["La", 0.6874, 0.6387, 0.6791], ["O", 0.0923, 0.1488, 0.6432], ["O", 0.91, 0.8664, 0.7419], ["La", 0.951, 0.0919, 0.7722], ["O", 0.5765, 0.887, 0.5899], ["O", 0.7748, 0.4671, 0.7151], ["O", 0.4606, 0.8673, 0.7342], ["O", 0.7506, 0.1939, 0.7431], ["O", 0.9003, 0.3653, 0.4351], ["O", 0.3479, 0.4826, 0.7948], ["O", 0.9814, 0.4029, 0.7472], ["Si", 0.4717, 0.9814, 0.7608], ["Si", 0.9822, 0.5473, 0.5499], ["Si", 0.9904, 0.7458, 0.7527], ["Si", 0.6756, 0.4725, 0.8419], ["O", 0.6102, 0.3402, 0.8422], ["O", 0.3781, 0.9657, 0.9888], ["Si", 0.2653, 0.7895, 0.595], ["O", 0.1104, 0.7633, 0.7307], ["Si", 0.1674, 0.1502, 0.4865], ["O", 0.7398, 0.4969, 0.4967], ["O", 0.4897, 0.0111, 0.648], ["Si", 0.3103, 0.0309, 0.5561], ["O", 0.1441, 0.7827, 0.6206], ["O", 0.5398, 0.9354, 0.8015], ["O", 0.965, 0.4086, 0.5374], ["Si", 0.9367, 0.4131, 0.8587], ["O", 0.0913, 0.4879, 0.4608], ["Si", 0.005, 0.8294, 0.6228], ["O", 0.2327, 0.5768, 0.9558], ["Si", 0.0869, 0.0376, 0.6752], ["O", 0.2751, 0.0925, 0.8485], ["O", 0.0507, 0.1893, 0.513], ["Si", 0.588, 0.0081, 0.5641], ["O", 0.4527, 0.0488, 0.5548], ["O", 0.5765, 0.7855, 0.6589], ["O", 0.7153, 0.273, 0.4699], ["O", 0.3361, 0.7094, 0.8981], ["Si", 0.3738, 0.8945, 0.9476], ["O", 0.0319, 0.2325, 0.9503], ["O", 0.2637, 0.4999, 0.5179], ["O", 0.9025, 0.3918, 0.0006], ["O", 0.2406, 0.2609, 0.4698], ["O", 0.9726, 0.5049, 0.6742], ["O", 0.2902, 0.6604, 0.5762], ["O", 0.2522, 0.8161, 0.9538], ["Si", 0.1305, 0.1287, 0.9394], ["Si", 0.3298, 0.3726, 0.7633], ["O", 0.4487, 0.8306, 0.5209], ["Si", 0.2581, 0.9955, 0.8137], ["O", 0.794, 0.5195, 0.6259], ["O", 0.2652, 0.116, 0.5912], ["O", 0.3782, 0.9826, 0.9099], ["Si", 0.9133, 0.4984, 0.7185], ["O", 0.863, 0.6217, 0.5432], ["La", 0.2786, 0.8075, 0.701], ["O", 0.0778, 0.6173, 0.5245], ["O", 0.918, 0.0212, 0.8383], ["O", 0.7123, 0.3527, 0.9583], ["O", 0.3751, 0.3838, 0.9824], ["O", 0.6713, 0.2039, 0.9023], ["O", 0.6488, 0.1187, 0.8322], ["Si", 0.4526, 0.8637, 0.4727], ["O", 0.3715, 0.8252, 0.6256], ["O", 0.3819, 0.4395, 0.5834], ["O", 0.6322, 0.5247, 0.7999], ["O", 0.2223, 0.6797, 0.4677], ["O", 0.6493, 0.549, 0.8801], ["O", 0.9899, 0.7429, 0.8003], ["O", 0.6336, 0.3417, 0.5389], ["O", 0.3454, 0.0243, 0.7774], ["Si", 0.0865, 0.4185, 0.7796], ["O", 0.4431, 0.2924, 0.7666], ["O", 0.9607, 0.6543, 0.9592], ["O", 0.6382, 0.1728, 0.6742], ["O", 0.6596, 0.7032, 0.5287], ["La", 0.8855, 0.9948, 0.5335], ["O", 0.6926, 0.907, 0.8617], ["O", 0.1244, 0.9907, 0.7999], ["O", 0.0135, 0.5437, 0.5967], ["O", 0.3313, 0.6906, 0.763], ["O", 0.2506, 0.0705, 0.5147], ["Si", 0.7695, 0.8843, 0.7422], ["O", 0.5229, 0.9841, 0.4669], ["Si", 0.6631, 0.2216, 0.9501], ["O", 0.2158, 0.989, 0.6823], ["O", 0.1055, 0.7023, 0.9041], ["O", 0.4806, 0.7313, 0.8422], ["Si", 0.7671, 0.6316, 0.5079], ["O", 0.8793, 0.7348, 0.8904], ["O", 0.9689, 0.5137, 0.8926], ["Si", 0.1828, 0.2104, 0.6138], ["Si", 0.6628, 0.977, 0.8223], ["La", 0.0332, 0.8589, 0.849], ["La", 0.5314, 0.6996, 0.7751], ["O", 0.1373, 0.5499, 0.7737], ["Si", 0.2286, 0.6939, 0.9288], ["Si", 0.1665, 0.5688, 0.4905], ["O", 0.1566, 0.0877, 0.9848], ["O", 0.8159, 0.4504, 0.8362], ["O", 0.532, 0.1995, 0.9668], ["O", 0.4936, 0.8142, 0.9489], ["Si", 0.9271, 0.57, 0.6338], ["O", 0.9559, 0.8741, 0.581], ["O", 0.5477, 0.0844, 0.7397], ["O", 0.3368, 0.8699, 0.4454], ["O", 0.8628, 0.888, 0.9778], ["O", 0.928, 0.9545, 0.4697], ["O", 0.8869, 0.2105, 0.5658], ["Si", 0.5255, 0.7089, 0.5142], ["O", 0.0207, 0.0881, 0.7139], ["O", 0.4909, 0.2502, 0.6199], ["O", 0.0371, 0.4034, 0.8241], ["O", 0.1249, 0.0793, 0.4476], ["O", 0.6517, 0.6561, 0.9693], ["O", 0.5337, 0.4244, 0.471], ["O", 0.6499, 0.5756, 0.4223], ["O", 0.9256, 0.7144, 0.6403], ["O", 0.3454, 0.6295, 0.676], ["O", 0.2711, 0.3039, 0.6354], ["Si", 0.5904, 0.2133, 0.8624], ["La", 0.7345, 0.3251, 0.5906], ["Si", 0.5558, 0.132, 0.6368], ["O", 0.9162, 0.6319, 0.7356], ["Si", 0.3427, 0.11, 0.8896], ["O", 0.522, 0.7346, 0.4654], ["O", 0.4613, 0.4373, 0.657], ["O", 0.1941, 0.3244, 0.7726], ["La", 0.628, 0.3659, 0.7549], ["O", 0.8056, 0.7088, 0.4696], ["O", 0.2844, 0.871, 0.8387], ["O", 0.5317, 0.5465, 0.7187]]}, "structure_after_r2scan": {"lattice_angstrom": [[11.361, 0.0, 0.0], [0.0, 11.361, 0.0], [0.0, 0.0, 33.774]], "sites_fractional": [["Ge", 0.9955, 0.0024, 0.4252], ["Ge", 0.2782, 0.2725, 0.4163], ["Ge", 0.9952, 0.4684, 0.4147], ["Ge", 0.2471, 0.7508, 0.4202], ["Ge", 0.5695, 0.0553, 0.4239], ["Ge", 0.7648, 0.2809, 0.4193], ["Ge", 0.5053, 0.4846, 0.4188], ["Ge", 0.7253, 0.7135, 0.4192], ["Ge", 0.1298, 0.3629, 0.3726], ["Ge", 0.3877, 0.1101, 0.3821], ["Ge", 0.1134, 0.8729, 0.38], ["Ge", 0.3774, 0.6236, 0.3797], ["Ge", 0.6261, 0.3708, 0.3727], ["Ge", 0.8694, 0.1226, 0.381], ["Ge", 0.6211, 0.878, 0.3813], ["Ge", 0.8805, 0.6219, 0.3784], ["Ge", 0.9939, 0.2426, 0.3361], ["Ge", 0.2489, 0.9992, 0.3394], ["Ge", 0.9985, 0.7488, 0.3362], ["Ge", 0.2519, 0.5023, 0.3364], ["Ge", 0.4943, 0.2423, 0.3362], ["Ge", 0.7484, 0.9958, 0.3376], ["Ge", 0.5011, 0.7511, 0.338], ["Ge", 0.7531, 0.5007, 0.3359], ["Ge", 0.125, 0.125, 0.2943], ["Ge", 0.375, 0.375, 0.2943], ["Ge", 0.125, 0.625, 0.2943], ["Ge", 0.375, 0.875, 0.2943], ["Ge", 0.625, 0.125, 0.2943], ["Ge", 0.875, 0.375, 0.2943], ["Ge", 0.625, 0.625, 0.2943], ["Ge", 0.875, 0.875, 0.2943], ["Ge", 0.0, 0.0, 0.2523], ["Ge", 0.25, 0.25, 0.2523], ["Ge", 0.0, 0.5, 0.2523], ["Ge", 0.25, 0.75, 0.2523], ["Ge", 0.5, 0.0, 0.2523], ["Ge", 0.75, 0.25, 0.2523], ["Ge", 0.5, 0.5, 0.2523], ["Ge", 0.75, 0.75, 0.2523], ["Ge", 0.125, 0.375, 0.2102], ["Ge", 0.375, 0.125, 0.2102], ["Ge", 0.125, 0.875, 0.2102], ["Ge", 0.375, 0.625, 0.2102], ["Ge", 0.625, 0.375, 0.2102], ["Ge", 0.875, 0.125, 0.2102], ["Ge", 0.625, 0.875, 0.2102], ["Ge", 0.875, 0.625, 0.2102], ["Ge", 0.0, 0.25, 0.1682], ["Ge", 0.25, 0.0, 0.1682], ["Ge", 0.0, 0.75, 0.1682], ["Ge", 0.25, 0.5, 0.1682], ["Ge", 0.5, 0.25, 0.1682], ["Ge", 0.75, 0.0, 0.1682], ["Ge", 0.5, 0.75, 0.1682], ["Ge", 0.75, 0.5, 0.1682], ["Ge", 0.125, 0.125, 0.1261], ["Ge", 0.375, 0.375, 0.1261], ["Ge", 0.125, 0.625, 0.1261], ["Ge", 0.375, 0.875, 0.1261], ["Ge", 0.625, 0.125, 0.1261], ["Ge", 0.875, 0.375, 0.1261], ["Ge", 0.625, 0.625, 0.1261], ["Ge", 0.875, 0.875, 0.1261], ["Ge", 0.004, 0.9949, 0.084], ["Ge", 0.2375, 0.2651, 0.0869], ["Ge", 0.9929, 0.5086, 0.0818], ["Ge", 0.2492, 0.7477, 0.0823], ["Ge", 0.4963, 0.0061, 0.084], ["Ge", 0.7502, 0.2473, 0.0845], ["Ge", 0.4976, 0.5061, 0.0845], ["Ge", 0.7391, 0.7581, 0.0836], ["Ge", 0.1269, 0.3897, 0.0398], ["Ge", 0.3603, 0.1379, 0.0498], ["Ge", 0.109, 0.8553, 0.0393], ["Ge", 0.3871, 0.6356, 0.0385], ["Ge", 0.6111, 0.368, 0.0457], ["Ge", 0.8887, 0.1313, 0.0432], ["Ge", 0.62, 0.8884, 0.0387], ["Ge", 0.843, 0.6187, 0.0409], ["Ge", 0.9918, 0.2731, 0.9992], ["Ge", 0.2389, 0.0048, 0.0141], ["Ge", 0.9337, 0.7622, 0.9974], ["Ge", 0.2726, 0.4985, 0.9987], ["Ge", 0.4555, 0.2758, 0.0058], ["Ge", 0.7717, 0.0033, 0.0022], ["Ge", 0.5359, 0.7379, 0.9938], ["Ge", 0.7505, 0.4484, 0.9986], ["Si", 0.3115, 0.7399, 0.8488], ["Si", 0.4777, 0.8734, 0.6277], ["Si", 0.3741, 0.521, 0.6899], ["Si", 0.9827, 0.2788, 0.5431], ["La", 0.8623, 0.1079, 0.8922], ["O", 0.0829, 0.2872, 0.5765], ["O", 0.9665, 0.9353, 0.6502], ["O", 0.7203, 0.9496, 0.7816], ["O", 0.4434, 0.1774, 0.878], ["Si", 0.6374, 0.1051, 0.7145], ["O", 0.2863, 0.4353, 0.7145], ["O", 0.903, 0.2859, 0.8725], ["O", 0.6617, 0.007, 0.5297], ["O", 0.2347, 0.8977, 0.5599], ["La", 0.6324, 0.7238, 0.8966], ["O", 0.2105, 0.651, 0.8314], ["O", 0.4444, 0.5947, 0.5328], ["O", 0.696, 0.978, 0.7054], ["Si", 0.2266, 0.6059, 0.7861], ["Si", 0.9494, 0.6439, 0.911], ["O", 0.0484, 0.0313, 0.9098], ["O", 0.3703, 0.3945, 0.411], ["Si", 0.3631, 0.3583, 0.6205], ["O", 0.611, 0.1099, 0.5957], ["O", 0.7367, 0.1071, 0.9616], ["Si", 0.3223, 0.548, 0.5519], ["O", 0.2389, 0.1684, 0.9186], ["Si", 0.6412, 0.3934, 0.4906], ["O", 0.665, 0.7583, 0.7344], ["La", 0.657, 0.6357, 0.6754], ["O", 0.0539, 0.1495, 0.6376], ["O", 0.873, 0.865, 0.7354], ["La", 0.9214, 0.0799, 0.7689], ["O", 0.5475, 0.8892, 0.5861], ["O", 0.7432, 0.4623, 0.7103], ["O", 0.4356, 0.8677, 0.7306], ["O", 0.7192, 0.1896, 0.7405], ["O", 0.8878, 0.3696, 0.4311], ["O", 0.3181, 0.4944, 0.7884], ["O", 0.948, 0.4064, 0.745], ["Si", 0.4404, 0.98, 0.7583], ["Si", 0.9599, 0.5499, 0.5471], ["Si", 0.9563, 0.7469, 0.7461], ["Si", 0.6455, 0.4672, 0.8394], ["O", 0.588, 0.3314, 0.8387], ["O", 0.3654, 0.9665, 0.9855], ["Si", 0.237, 0.7906, 0.5919], ["O", 0.0719, 0.7641, 0.7214], ["Si", 0.1535, 0.1585, 0.4822], ["O", 0.7269, 0.508, 0.4889], ["O", 0.46, 0.0104, 0.6446], ["Si", 0.2826, 0.0309, 0.5526], ["O", 0.1144, 0.785, 0.6164], ["O", 0.5058, 0.939, 0.7999], ["O", 0.9402, 0.4129, 0.5333], ["Si", 0.9113, 0.4177, 0.8573], ["O", 0.0777, 0.4864, 0.4586], ["Si", 0.9748, 0.8285, 0.6189], ["O", 0.218, 0.5732, 0.9553], ["Si", 0.051, 0.0386, 0.6702], ["O", 0.2595, 0.0897, 0.8457], ["O", 0.0349, 0.2038, 0.5057], ["Si", 0.5601, 0.0116, 0.5615], ["O", 0.4249, 0.0515, 0.5512], ["O", 0.5495, 0.7837, 0.654], ["O", 0.7018, 0.2812, 0.4676], ["O", 0.3117, 0.7045, 0.8955], ["Si", 0.3581, 0.8889, 0.9458], ["O", 0.0198, 0.2312, 0.9488], ["O", 0.2439, 0.5026, 0.5147], ["O", 0.8975, 0.3973, 0.9962], ["O", 0.2387, 0.2638, 0.4673], ["O", 0.9446, 0.5042, 0.6712], ["O", 0.2622, 0.6606, 0.5735], ["O", 0.2367, 0.8114, 0.9532], ["Si", 0.1141, 0.1235, 0.9379], ["Si", 0.2956, 0.3796, 0.759], ["O", 0.426, 0.8291, 0.5187], ["Si", 0.2299, 0.9922, 0.8121], ["O", 0.7705, 0.5147, 0.6213], ["O", 0.2324, 0.1141, 0.5873], ["O", 0.3595, 0.9727, 0.9068], ["Si", 0.8805, 0.4974, 0.7149], ["O", 0.8417, 0.6254, 0.5406], ["La", 0.248, 0.814, 0.6982], ["O", 0.0557, 0.6201, 0.5215], ["O", 0.8881, 0.0123, 0.8368], ["O", 0.7018, 0.3513, 0.9584], ["O", 0.3673, 0.3837, 0.9813], ["O", 0.6564, 0.2067, 0.901], ["O", 0.6305, 0.1095, 0.8324], ["Si", 0.4355, 0.8618, 0.4709], ["O", 0.3429, 0.8263, 0.6222], ["O", 0.3509, 0.4368, 0.5804], ["O", 0.6041, 0.5187, 0.7969], ["O", 0.2025, 0.6816, 0.4646], ["O", 0.6093, 0.5413, 0.8772], ["O", 0.9622, 0.7488, 0.7937], ["O", 0.6245, 0.3581, 0.5365], ["O", 0.3097, 0.0154, 0.7733], ["Si", 0.0538, 0.4264, 0.7769], ["O", 0.4074, 0.2977, 0.7624], ["O", 0.9396, 0.6536, 0.9591], ["O", 0.6046, 0.1731, 0.6721], ["O", 0.6376, 0.7029, 0.5271], ["La", 0.8594, 0.9952, 0.5305], ["O", 0.6592, 0.8903, 0.8579], ["O", 0.0951, 0.9919, 0.7991], ["O", 0.9907, 0.5432, 0.5938], ["O", 0.2914, 0.7066, 0.7618], ["O", 0.2267, 0.0708, 0.5105], ["Si", 0.7325, 0.8804, 0.7386], ["O", 0.5083, 0.9805, 0.466], ["Si", 0.6523, 0.2214, 0.9492], ["O", 0.181, 0.9921, 0.6764], ["O", 0.0846, 0.699, 0.9044], ["O", 0.4463, 0.7261, 0.8372], ["Si", 0.7478, 0.6391, 0.5053], ["O", 0.8581, 0.7304, 0.8895], ["O", 0.945, 0.5114, 0.893], ["Si", 0.1507, 0.2095, 0.61], ["Si", 0.6326, 0.969, 0.8202], ["La", 0.0046, 0.8499, 0.8464], ["La", 0.4961, 0.6932, 0.7715], ["O", 0.1044, 0.557, 0.7685], ["Si", 0.2096, 0.6901, 0.9282], ["Si", 0.1468, 0.5721, 0.4883], ["O", 0.1402, 0.0805, 0.983], ["O", 0.7877, 0.4548, 0.8367], ["O", 0.5216, 0.1986, 0.9658], ["O", 0.4766, 0.8066, 0.9476], ["Si", 0.9017, 0.5686, 0.6305], ["O", 0.9272, 0.8707, 0.5765], ["O", 0.5127, 0.0873, 0.7378], ["O", 0.3224, 0.871, 0.4425], ["O", 0.8545, 0.8883, 0.9775], ["O", 0.9221, 0.9603, 0.4674], ["O", 0.8664, 0.2089, 0.5584], ["Si", 0.5031, 0.7074, 0.5129], ["O", 0.9858, 0.0883, 0.7092], ["O", 0.457, 0.2486, 0.6174], ["O", 0.0087, 0.4207, 0.8219], ["O", 0.1132, 0.0952, 0.4414], ["O", 0.6392, 0.6529, 0.9692], ["O", 0.5209, 0.4348, 0.4686], ["O", 0.6323, 0.5917, 0.415], ["O", 0.8969, 0.7129, 0.6361], ["O", 0.3152, 0.6353, 0.6735], ["O", 0.238, 0.3018, 0.6324], ["Si", 0.5727, 0.2075, 0.8615], ["La", 0.7191, 0.3215, 0.5893], ["Si", 0.5244, 0.1328, 0.6343], ["O", 0.8791, 0.6322, 0.731], ["Si", 0.3253, 0.102, 0.8875], ["O", 0.5018, 0.7311, 0.4638], ["O", 0.4263, 0.4394, 0.6532], ["O", 0.1613, 0.3325, 0.7701], ["La", 0.5947, 0.3613, 0.7518], ["O", 0.7856, 0.7232, 0.4684], ["O", 0.2508, 0.868, 0.8376], ["O", 0.4982, 0.5442, 0.7153]]}, "definitions": "The barrier for holes is the channel's valence edge less the insulator's, and that for electrons is the insulator's conduction edge less the channel's. By our own rule, the glass's valence edge passes over one filled level for every 20 anions, which in oxides usually puts it 0.2 to 0.7 eV under the highest, and with nitrogen can put it further. Its conduction edge passes over up to as many empty levels that are spread over fewer than ten atoms.", "run_times": ["r²SCAN and HSE06 on the channel's crystal in our DFT code (8 atoms): 44 s on 16 vCPUs (Intel Xeon).", "melt, quench and vibrations of the glass with PET-MAD, 6 runs (116 atoms): 2,178 to 2,872 s each on 4 vCPUs (AMD EPYC).", "r²SCAN relaxation of the glass in our DFT code, 6 runs (116 atoms): 149 to 492 s each on 16 vCPUs (AMD EPYC).", "levels of the glass in our DFT code, once with HSE06 and twice with dielectric-dependent PBE0, 6 runs (116 atoms): 288 to 485 s each on 16 vCPUs (AMD EPYC, Intel Xeon).", "melt and quench of the insulator on the channel with PET-MAD, 10 runs (249 atoms): 640 to 3,905 s each on 16 vCPUs (AMD EPYC, Intel Xeon).", "r²SCAN relaxation of the stack in our DFT code, 10 runs (249 atoms): 284 to 682 s each on 16 vCPUs (AMD EPYC, Intel Xeon)."]}